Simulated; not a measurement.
{"formula": "Fe14IrGe", "space_group": "Cmmm", "property": "electric field gradients and quadrupole couplings", "method": {"name": "r²SCAN", "program": "dft", "known_error": "These runs use the DFT code's usual PAW data, as the ground state did."}, "notes": ["The gradients are for atoms at rest. Vzz is the tensor's principal value of largest size. A coupling is the size of eQVzz/h, for the isotope's tabulated quadrupole moment Q (Stone, IAEA, INDC(NDS)-0833, 2021). A site's number counts its element's sites in the structure's order.", "Spin–orbit coupling is left out, which can move the gradients at and beside Ir. In our tests it moved some heavy elements' by next to nothing, and Bi's in Bi₂Se₃ by over half.", "The gradients are those of the magnetic state, whose order, uneven filling of the orbitals or slight distortion can give a site a gradient or an asymmetry that the structure's symmetry forbids. Where it makes a site's atoms differ, the largest is given. An NQR line leaves out the hyperfine field of that order, which would split it.", "The remaining notes are on the crystal's structure and ground state.", "r²SCAN puts the magnetic metals Cr, Fe and Co too low in energy beside many of their compounds, so one that has been made can seem unstable, most of all where that element is among its competing phases.", "The magnetic orders were compared without spin–orbit coupling, which is strong on Ir, and can change which is lowest.", "r²SCAN can give a metal moments that are too large, or that the real one lacks, and can choose the wrong order."], "caution": "Some of these results are doubtful; see the notes after them.", "values": {"sites": {"Fe1": {"Vzz_1e21_V_per_m2": -0.64, "asymmetry": 0.72}, "Fe2": {"Vzz_1e21_V_per_m2": 1.09, "asymmetry": 0.57}, "Fe3": {"Vzz_1e21_V_per_m2": 0.44, "asymmetry": 0.47}, "Fe4": {"Vzz_1e21_V_per_m2": 6.62, "asymmetry": 0.13}, "Fe5": {"Vzz_1e21_V_per_m2": 2.86, "asymmetry": 0.16}, "Fe6": {"Vzz_1e21_V_per_m2": 3.25, "asymmetry": 0.09}, "Ir": {"Vzz_1e21_V_per_m2": 22.1, "asymmetry": 0.21, "Vzz_axis": "along a", "isotope": "191Ir", "quadrupole_coupling_size_MHz": 437, "highest_NQR_line_MHz": 220}, "Ge": {"Vzz_1e21_V_per_m2": 3.83, "asymmetry": 0.41, "isotope": "73Ge", "quadrupole_coupling_size_MHz": 18.1, "highest_NQR_line_MHz": 2.98}}}, "structure": {"cell": {"a": 5.842, "b": 8.176, "c": 8.13}, "sites": [["Fe", "2a", 0, 0, 0], ["Fe", "2b", 0.5, 0, 0], ["Fe", "4e", 0.25, 0.25, 0], ["Fe", "4f", 0.25, 0.25, 0.5], ["Fe", "8n", 0, 0.248, 0.25], ["Fe", "8o", 0.2505, 0, 0.2422], ["Ir", "2c", 0.5, 0, 0.5], ["Ge", "2d", 0, 0, 0.5]], "relaxed_in": "r²SCAN", "starting_structure": "a calculated one from the Alexandria database"}, "ground_state": {"method": "r²SCAN", "program": "dft", "energy_above_hull_meV_per_atom": 27, "magnetic_order": "ferromagnetic"}, "notes_on_the_results": {"notes": ["By Löwdin's projections in the DFT code, Ir's d orbitals hold 8.10 electrons, and dxy + dx²−y² − (dxz + dyz)/2 − dz² is +0.09, with z along the axis of Vzz. These counts move charge from anions to cations, so they compare only between sites with like neighbours, and to about 0.03 electron. A positive imbalance makes Vzz more positive, but uneven p orbitals, which aren't counted, often outweigh it.", "The gradient at Ir is less sure than the known error says.", "At Fe1, Fe2, Fe3, Fe4, Fe5, Fe6 and Ge, a coarser mesh of k-points may change the gradient by up to a quarter, or by 0.04 × 10²¹ V/m² where it is small."]}, "run_times": {"this_property": ["r²SCAN single point with electric field gradients (16 atoms, 968 k-points, spin-polarised): 2.4 min on 16 vCPUs (Intel Xeon).", "r²SCAN single point with electric field gradients on a coarser k-mesh as a check (16 atoms, 500 k-points, spin-polarised): 92 s on 16 vCPUs (Intel Xeon).", "r²SCAN single point (16 atoms, 1,024 k-points, spin-polarised): 99 s on 16 vCPUs (AMD EPYC).", "Together these used 89 vCPU-minutes."]}}